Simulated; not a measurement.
{"formula": "BaGeF4", "space_group": "P4/nmm", "property": "refractive index and optical absorption", "method": {"name": "r²SCAN+rVV10 by independent particles, moved to HSE06's gap, without excitons, local fields, phonons or spin–orbit coupling", "program": "dft", "known_error": "In our tests on 54 crystals with direct gaps over 1.2 eV, it missed the refractive index measured below the gap by 3% on average, while Abbe numbers were about a quarter too high, and absorption near the edge was often only half the measured."}, "notes": ["Local fields would lower the index and the absorption most for light polarised perpendicular to its layers. In our tests on four layered semiconductors, that index less the one within the layers was 0.2 to 0.6 too high, so a large birefringence may be half the real one, and a small one many times too small or of the wrong sign.", "The onsets rest on HSE06's gap, which is too narrow in such halides, and leave out excitons, which lower a real edge and so take back part of that error. In our tests on five, that gap lay from 1.5 eV under the measured edge of absorption to 0.3 above it.", "The remaining notes are on the crystal's structure and ground state.", "The gap of a halide in r²SCAN+rVV10 is typically 25 to 35% too narrow, by our tests."], "values": {"refractive_index_at_long_wavelengths": 1.72, "electronic_permittivity": 2.94, "refractive_index_at_589_nm": 1.74, "refractive_index_at_589_nm_by_polarisation": {"across c": 1.77, "along c": 1.69}, "birefringence_at_long_wavelengths": 0.073, "birefringence_at_589_nm": 0.085, "abbe_number": 35, "onset_of_direct_absorption_at_1_per_μm_eV": 5.15, "onset_above_band_gap_eV": 0.0, "onset_of_direct_absorption_at_10_per_μm_eV": 5.18, "direct_absorption_at_589_nm_per_μm": 0, "efficiency_of_an_ideal_solar_cell_0.5_μm_thick_by_direct_absorption_percent": 0.0}, "structure": {"origin_choice": 2, "cell": {"a": 4.237, "c": 10.295}, "sites": [["Ba", "2c", 0.25, 0.25, 0.1487], ["Ge", "2c", 0.25, 0.25, 0.6168], ["F", "2a", 0.75, 0.25, 0], ["F", "2c", 0.25, 0.25, 0.7985], ["F", "4f", 0.75, 0.25, 0.3363]], "relaxed_in": "r²SCAN+rVV10", "starting_structure": "a calculated one from the Open Quantum Materials Database"}, "ground_state": {"method": "r²SCAN+rVV10", "program": "dft", "energy_above_hull_meV_per_atom": 81, "magnetic_order": "none"}, "notes_on_the_results": {"notes": ["Every transition is moved up by 0.74 eV, which makes the least direct gap 5.15 eV, as in HSE06. That is also its band gap.", "The transition across r²SCAN+rVV10's least direct gap, at M, is allowed: its Kane energy 2|p|²/m is 3.48 eV, as a mean over polarisations (5.2 across c and 0.00 along c). Several states lie at each end, and the Kane energy is summed over those at one end.", "Some polarisation reaches 1 per μm at 5.15 eV, and at 6.03 eV all of them do, a spread of 0.88 eV. By axis, it is first reached at 5.15 eV across c and 6.03 eV along c.", "Up to 12 eV, the mean ε₂, smoothed, has peaks of 3.7 at 6.2 eV, 2.5 at 7.6 eV and 2.1 at 9.8 eV."]}, "run_times": {"this_property": ["HSE06 single point with band energies (12 atoms, 36 k-points, bands at 2 k-points): 14 s on 16 vCPUs (AMD EPYC).", "r²SCAN+rVV10 single point with independent-particle optics, 2 runs (12 atoms, 100 k-points): 17 s (1 k-point for the optics, 33 empty bands) and 3.0 min (49 empty bands) on 4 vCPUs (AMD EPYC).", "Together these used 17 vCPU-minutes."]}}